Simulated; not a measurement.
{"formula": "Na2ThUN4", "space_group": "P2/m", "property": "orbital make-up of the electronic states", "method": {"name": "r²SCAN, with Löwdin's projections of the states", "program": "our DFT code", "known_error": "In our tests on 61 crystals, our DFT code and VASP agreed within 0.05 eV on a centre and 1 point on a share nine times in ten, but another choice of orbitals often changes a share by 10 to 60% of itself, and typically moves a centre by 0.1 eV, or by 0.3 for an early metal's d and 0.7 for a metal's p."}, "notes": ["Our DFT code projects the states on free atoms' orbitals, made orthogonal by Löwdin's method, and our own script averages over energy, so counts and shares are approximate.", "A shell's centre is the mean energy of the middle 80% of its filled states, over all its element's atoms, and its marks are the means around their 10% and 90% points. Its count includes its share of the bonds, so a formally empty shell has one too.", "What a shell has below the lowest energy that is counted, as in the 2s bands of N, O and F, is left out, so its count can be short.", "Energies are from the valence-band top, and states are counted down to −12 eV. A shell may have gaps between its marks, so its centre is a mean and needn't be a level. Weight in a distant band can pull a mark far out, and the centre too.", "In reality the 5f states of U are much changed by spin–orbit coupling and by correlation, which are left out, so their figures are only a rough guide.", "The shares of the highest filled and the lowest empty state are means over any states that are degenerate with them. Those within 0.3 eV can differ, since a flatter band nearby can outweigh that state.", "In reality the 5f states of Th and U are much changed by spin–orbit coupling and by correlation, which are left out, so their figures are only a rough guide.", "The rest of the states lies in shells that aren't named, such as most elements' outer s, or in no orbital, as between the atoms. Most metals' empty p shells aren't projected on, so their neighbours' counts and shares take in part of that weight.", "The d shells of Th and U are wide enough to take in part of the neighbours' states, so their weight in the filled states can be too high.", "The f shell of Th is empty in the free atom, so its count is mixed in from other states, and its weight in the filled states depends much on the projection.", "These states are calculated without spin–orbit coupling, which would split Th 5f and Th 6d.", "The remaining notes are on the crystal's structure and ground state.", "In our tests against measurement, r²SCAN bound U₂N₃ too strongly, by 0.12 to 0.15 eV per atom, though it had UN's formation energy right.", "The gap in r²SCAN is typically 20 to 30% too narrow, by our tests.", "With spin–orbit coupling a gap in r²SCAN is usually too narrow, so it needn't be nearer the real one than the gap without."], "values": {"filled_shells": {"Th 6d": {"electrons_per_atom": 1.8, "centre_eV": -2.5, "lower_mark_eV": -6.3, "upper_mark_eV": -1.1}, "Th 5f": {"electrons_per_atom": 0.7, "centre_eV": -1.42, "lower_mark_eV": -5.1, "upper_mark_eV": -0.4}, "U 6d": {"electrons_per_atom": 2.0, "centre_eV": -2.72, "lower_mark_eV": -4.8, "upper_mark_eV": -1.3}, "U 5f": {"electrons_per_atom": 2.6, "centre_eV": -1.43, "lower_mark_eV": -3.3, "upper_mark_eV": -0.7}, "N 2p": {"electrons_per_atom": 3.9, "centre_eV": -1.88, "lower_mark_eV": -3.3, "upper_mark_eV": -0.6}}, "shares_within_0.3_eV_of_the_valence_band_top_percent": {"N 2p": 73, "U 5f": 8, "Th 5f": 7, "Th 6d": 2, "U 6d": 1, "the rest": 9}, "shares_within_0.3_eV_of_the_conduction_band_bottom_percent": {"U 5f": 92, "Th 6d": 3, "N 2p": 2, "Th 5f": 1, "the rest": 2}, "shares_of_the_highest_filled_state_percent": {"N 2p": 68, "U 5f": 15, "Th 5f": 4, "the rest": 12}, "shares_of_the_lowest_empty_state_percent": {"U 5f": 90, "Th 6d": 4, "N 2p": 3, "the rest": 3}}, "structure": {"cell": {"a": 5.995, "b": 3.605, "c": 6.207, "beta": 110.2}, "sites": [["Na", "1a", 0, 0, 0], ["Na", "1f", 0, 0.5, 0.5], ["Th", "1e", 0.5, 0.5, 0], ["U", "1g", 0.5, 0, 0.5], ["N", "2m", 0.3174, 0, 0.7366], ["N", "2n", 0.3122, 0.5, 0.2887]], "relaxed_in": "r²SCAN", "starting_structure": "a calculated one from the Alexandria database"}, "ground_state": {"method": "r²SCAN", "program": "our DFT code", "energy_above_hull_meV_per_atom": 0, "magnetic_order": "none"}, "run_times": {"this_property": ["Our DFT code, r²SCAN single point with density of states (8 atoms, 175 k-points, 1,500-point k-mesh for the density of states): 12 s on 16 vCPUs (AMD EPYC)."]}}